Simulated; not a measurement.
{"formula": "La7Ir5", "space_group": "C2/m", "property": "orbital make-up of the electronic states", "method": {"name": "r²SCAN, with Löwdin's projections of the states", "program": "our DFT code", "known_error": "In our tests on 61 crystals, our DFT code and VASP agreed within 0.05 eV on a centre and 1 point on a share nine times in ten, but another choice of orbitals often changes a share by 10 to 60% of itself, and typically moves a centre by 0.1 eV, or by 0.3 for an early metal's d and 0.7 for a metal's p."}, "notes": ["Our DFT code projects the states on free atoms' orbitals, made orthogonal by Löwdin's method, and our own script averages over energy, so counts and shares are approximate.", "A shell's centre is the mean energy of the middle 80% of its filled states, over all its element's atoms, and its marks are the means around their 10% and 90% points. Its count includes its share of the bonds, so a formally empty shell has one too.", "Energies are from the Fermi level, and states are counted down to −12 eV, or −17 for La 5d. A shell may have gaps between its marks, so its centre is a mean and needn't be a level. Weight in a distant band can pull a mark far out, and the centre too.", "Densities of states are of both spins, and are converged to about 5%, except beside narrow peaks and in dips. Those at the Fermi level are averaged over about 0.1 eV, so beside a steep edge they take in its tail.", "The rest of the states lies in shells that aren't named, such as most elements' outer s, or in no orbital, as between the atoms. Most metals' empty p shells aren't projected on, so their neighbours' counts and shares take in part of that weight.", "The d shell of La is wide enough to take in part of the neighbours' states, so its weight in the filled states and at the Fermi level can be too high.", "The f shell of La is empty in the free atom, so its count is mixed in from other states, and its weight in the filled states and at the Fermi level depends much on the projection.", "These states are calculated without spin–orbit coupling, which would split Ir 5d."], "values": {"filled_shells": {"La 5d": {"electrons_per_atom": 2.1, "centre_eV": -2.44, "lower_mark_eV": -3.6, "upper_mark_eV": -0.4}, "La 4f": {"electrons_per_atom": 0.2, "centre_eV": -2.11, "lower_mark_eV": -3.0, "upper_mark_eV": -0.7}, "Ir 5d": {"electrons_per_atom": 8.1, "centre_eV": -2.39, "lower_mark_eV": -3.2, "upper_mark_eV": -1.8}}, "states_at_the_fermi_level_per_eV_per_atom": 0.6, "mean_states_per_eV_per_atom_in_ranges_from_the_fermi_level": {"−1.5 to 0 eV": 0.34, "−0.3 to 0 eV": 0.51, "0 to 0.3 eV": 0.65, "0 to 1.5 eV": 0.89}, "shares_at_the_fermi_level_percent": {"La 5d": 59, "Ir 5d": 10, "La 4f": 5, "the rest": 25}, "states_at_the_fermi_level_per_eV_per_atom_of_its_element": {"La 5d": 0.61, "La 4f": 0.056, "Ir 5d": 0.14}}, "structure": {"cell": {"a": 13.743, "b": 4.096, "c": 12.378, "beta": 105.55}, "sites": [["La", "2a", 0, 0, 0], ["La", "4i", 0.1545, 0, 0.5497], ["La", "4i", 0.2374, 0, 0.8604], ["La", "4i", 0.4554, 0, 0.7144], ["Ir", "2d", 0, 0.5, 0.5], ["Ir", "4i", 0.1964, 0, 0.3125], ["Ir", "4i", 0.3859, 0, 0.0765]], "relaxed_in": "r²SCAN", "starting_structure": "a calculated one from the Alexandria database"}, "ground_state": {"method": "r²SCAN", "program": "our DFT code", "energy_above_hull_meV_per_atom": 9, "magnetic_order": "none"}, "notes_on_the_results": {"notes": ["Within 1.5 eV of the Fermi level the density of states, per eV and atom and averaged over about 0.1 eV, is highest (1.45) at the upper end of that range. Within 1.5 eV of the Fermi level it is lowest (0.043) at −1.30 eV."]}, "run_times": {"this_property": ["Our DFT code, r²SCAN single point with density of states (12 atoms, 243 k-points, 1,734-point k-mesh for the density of states): 95 s on 16 vCPUs (AMD EPYC)."]}}